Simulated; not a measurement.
{"formula": "La2Al2Se", "space_group": "R-3m", "property": "optical response and colour of a metal", "method": {"name": "r²SCAN+rVV10", "program": "dft", "known_error": "In our tests on 21 metals, its reflectance near 633 nm missed the measured one by 4 percentage points in the median, but by 19 to 28 in copper, TiN and AuAl₂, and in an earlier test by 38 in VN."}, "notes": ["The spectrum is that of independent particles, without local fields or spin–orbit coupling. The free electrons' damping isn't calculated, but taken as 0.1 eV. The transitions between bands are smeared by 0.1 eV, and their lifetimes, which would smooth peaks and dips, are left out.", "A reflectance is a flat surface's at normal incidence, and the colour is that of its mirror reflection in daylight. They and ε are means over polarisations. The film is free-standing and has that mean ε, and the sunlight is AM1.5G. The sphere is far smaller than the wavelength, and a value for a range is a mean over photon energy.", "r²SCAN+rVV10 misplaces the f levels of La, so the transitions from or to them are unreliable.", "The lowest plasmon is taken as the first energy at which ε₁ rises through zero with an ε₂ under 2, or under 5 if that zero is sharp. The strongest peak of energy loss can lie far higher. Over 8 eV ε₁ often grazes zero, so the plasmon can be many eV wide, and another zero could have counted. Its energy hasn't been tested against measurement."], "structure": {"cell": {"a": 4.376, "c": 24.149}, "sites": [["La", "6c", 0, 0, 0.4075], ["Al", "6c", 0, 0, 0.1729], ["Se", "3a", 0, 0, 0]], "relaxed_in": "r²SCAN+rVV10", "starting_structure": "a guess, made by putting other elements into another crystal's structure, and relaxing or resizing it with learned potentials"}, "values": {"unscreened_plasma_energy_of_free_electrons_eV": 2.65, "polarisation_of_plasmon_and_onset": "none, as they are those of the mean ε", "lowest_plasmon_eV": 12.36, "interband_onset_eV": null, "reflectance_percent": {"450 nm": 40, "550 nm": 44, "633 nm": 49, "650 nm": 50}, "permittivity_at_633_nm": {"ε1": -2.3, "ε2": 13}, "interband_ε2": {"0.5 eV": 31, "0.75 eV": 28, "1 eV": 22, "1.25 eV": 18, "1.5 eV": 22, "2 eV": 13, "3 eV": 7.7, "5 eV": 9.5}, "plasmonic_quality_−ε1/ε2_at_633_nm": 0.17, "colour_CIELAB": {"L*": 73, "a*": 3, "b*": 6, "C*": 7}, "sunlight_absorbed_by_an_opaque_piece_percent": 51, "daylight_through_a_10_nm_film_percent": 39, "width_of_hyperbolic_range_eV": 0.0, "absorption_of_a_small_sphere_in_water_um2_per_um3": {"400 to 700 nm": 23, "700 to 1350 nm": 6.7}, "mean_interband_ε2_from_800_to_2500_nm": 23}, "ground_state": {"method": "r²SCAN+rVV10", "program": "dft", "energy_above_hull_meV_per_atom": 0, "magnetic_order": "none"}, "notes_on_the_results": {"notes": ["The free electrons' plasma energy is 2.65 eV (2.6 across c and 2.7 along c). The mean ε₁ first rises through zero at 0.50 eV, but with an ε₂ of 37 that is too damped to count as a plasmon. The lowest zero that is sharp, or has little loss, is the plasmon at 12.36 eV.", "Up to 8 eV, the mean ε₂ of the transitions between bands has local peaks of 23 at 1.6 eV and 9.4 at 5.0 eV. It is already over 1 at 0.3 eV, the lowest energy that is looked at, so no onset is given. A clear window, in which it stays under 1 just above the plasmon, is looked for only where the plasmon lies under 5 eV.", "At 633 nm, by axis, ε is −4.5 + 16i across c and 2.0 + 7.9i along c. Depending on the polarisation, it reflects 56% across c and 34% along c, a contrast of 23 points by the unrounded values.", "Between 0.5 and 5 eV, a small sphere of it in water absorbs with its most prominent peak at 3.24 eV, where its cross-section for each volume is 34 μm² per μm³ and ε is 0.88 + 6.0i for the polarisation that absorbs most. By 5 eV that cross-section has risen further, to 45. The sphere's plasmon needs ε₁ near −3.5 and a small ε₂.", "From 1.69 eV to 3.05 eV, ε₁ is negative for one polarisation and positive for another, and that is the widest of several such stretches. But to count as hyperbolic it has to be larger in size than ε₂ in both, and no such range is 0.05 eV wide. Within that stretch it comes nearest at 2.12 eV, where ε is −4.5 + 12i across c and 4.0 + 7.6i along c."]}, "run_times": {"this_property": ["r²SCAN+rVV10 single point with independent-particle optics (5 atoms, 500 k-points, 85 bands, k·p interpolation between the k-points): 42 s on 4 vCPUs (AMD EPYC)."]}}